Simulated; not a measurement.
{"formula": "MnSb2O6", "space_group": "P-31m", "property": "lattice thermal conductivity", "of": {"temperature_K": 600}, "method": {"name": "the phonons' Boltzmann equation with three-phonon, four-phonon and isotope scattering but none by spins, and wave-like tunnelling between branches, on forces from r²SCAN+U", "program": "The DFT code, phono3py 4.13 and FourPhonon 1.3, with our own scripts for the force constants", "known_error": "In our test of r²SCAN near 300 K on 44 crystals that are bonded in three dimensions, it lay typically 13% above single crystals' measured values and 50% above polycrystals', and one in ten was off by a factor of 2. None of those was a metal or a magnet, or held hydrogen."}, "notes": ["The conductivity is a mean over directions, for the perfect lattice as it is at 0 K, whether or not that survives to this temperature.", "The force constants were fitted to the forces in 52 randomly displaced supercells, with Born charges found by perturbation theory with PBEsol+U, on the crystal as relaxed in that, with a U of 3.9 eV on Mn.", "The forces are those of the antiferromagnetic state that was calculated, at 0 K. Heat that the spins carry is left out, and so is their scattering of phonons. That scattering would lower the lattice's part, above all where the spins are disordered. In our test at 300 K, MnF₂, MnO and MnTe, and NiO and Fe₂O₃ with a U, came out at 0.7 to 1.4 times their measured conductivities, but Cr₂O₃ at 3.4 times.", "The strongest bonds set the cubic forces' share, which says little of a loosely held atom.", "The carriers' medians are weighted by the heat that each mode carries, and that of the free path needn't be the product of the other two. These medians follow whichever modes still carry the heat, so more scattering can raise them.", "Branches are counted from the lowest at each wavevector.", "The phonons' mesh has 1,331 wavevectors, and a listed mode's share of the heat is that of all its equivalent wavevectors together. The modes nearest Γ also stand for the longer waves that the mesh misses, so their shares, and those of the lowest frequencies, depend on the mesh.", "Tunnelling between branches is in the conductivity, and is left out of the shares of the heat and of the medians.", "The grains' walls are taken to scatter every phonon. The values by axis within one grain have the bulk crystal's tunnelling.", "The heat capacity and the diffusivity too are the vibrations' alone.", "Wavevectors q are in the reciprocal axes of the conventional cell.", "The values leave out spin–orbit coupling.", "The remaining notes are on the crystal's structure and ground state.", "A real form can lie above another if it is made at high pressure or temperature. DFT can also misrank two forms, as r²SCAN puts rutile above anatase, and hcp Co above bcc.", "In our tests on oxides of divalent Mn or Ni, the gap in r²SCAN with a U was mostly too narrow, by up to 1.8 eV.", "r²SCAN+U can choose the wrong magnetic order, or give one to a crystal that really has none."], "caution": "The crystal's structure or ground state is in some doubt; see the notes after the results.", "values": {"conductivity_W_per_m_K": 4.9, "conductivity_by_axis_W_per_m_K": {"a": 5.9, "b": 5.9, "c": 3.0}, "isotopically_pure_conductivity_W_per_m_K": 4.9, "conductivity_in_100_nm_grains_W_per_m_K": 3.8, "conductivity_by_axis_within_one_100_nm_grain_W_per_m_K": {"a": 4.5, "b": 4.5, "c": 2.4}, "frequency_below_which_heat_is_carried_in_100_nm_grains_cm-1": {"50%": 94, "90%": 333}, "percent_of_heat_by_the_lowest_three_branches_in_100_nm_grains": 70, "lattice_thermal_diffusivity_mm2_per_s": 1.6, "isochoric_heat_capacity_MJ_per_m3_K": 3.11, "heat_carriers": {"median_free_path_nm": 18, "median_speed_km_per_s": 3.0, "median_lifetime_ps": 5.1, "percent_of_heat_capacity_that_carries_half_the_heat": 1.1}, "frequency_below_which_heat_is_carried_cm-1": {"50%": 83, "90%": 292}, "percent_of_heat_by_frequency_cm-1": {"0 to 50": 27, "50 to 100": 37, "100 to 150": 15, "150 to 200": 5, "200 to 250": 4, "250 to 300": 3, "300 to 350": 3, "350 to 400": 2, "400 to 450": 0, "over 450": 5}, "percent_of_heat_by_branch": {"1": 15, "2": 28, "3": 34, "4": 2, "5": 0, "6": 0, "7 to 27": 20}, "modes_that_carry_the_most_heat": [{"branch": 3, "at": "q = (1/11, 0, 0)", "equivalent_wavevectors": 6, "frequency_cm-1": 47, "speed_km_per_s": 6.9, "lifetime_ps": 24, "percent_of_heat": 7.3}, {"branch": 2, "at": "q = (1/11, 0, 0)", "equivalent_wavevectors": 6, "frequency_cm-1": 24, "speed_km_per_s": 3.5, "lifetime_ps": 51, "percent_of_heat": 4.1}, {"branch": 3, "at": "q = (1/11, 0, 1/11)", "equivalent_wavevectors": 12, "frequency_cm-1": 54, "speed_km_per_s": 6.1, "lifetime_ps": 9.0, "percent_of_heat": 3.8}, {"branch": 2, "at": "q = (1/11, 0, 1/11)", "equivalent_wavevectors": 12, "frequency_cm-1": 30, "speed_km_per_s": 3.1, "lifetime_ps": 22, "percent_of_heat": 2.5}, {"branch": 3, "at": "q = (0, 0, 1/11)", "equivalent_wavevectors": 2, "frequency_cm-1": 31, "speed_km_per_s": 4.7, "lifetime_ps": 46, "percent_of_heat": 2.4}, {"branch": 3, "at": "q = (2/11, 0, 1/11)", "equivalent_wavevectors": 12, "frequency_cm-1": 95, "speed_km_per_s": 6.2, "lifetime_ps": 5.8, "percent_of_heat": 2.0}, {"branch": 1, "at": "q = (1/11, 0, 1/11)", "equivalent_wavevectors": 12, "frequency_cm-1": 30, "speed_km_per_s": 3.1, "lifetime_ps": 15, "percent_of_heat": 1.7}, {"branch": 3, "at": "q = (1/11, 1/11, 0)", "equivalent_wavevectors": 6, "frequency_cm-1": 80, "speed_km_per_s": 6.7, "lifetime_ps": 7.7, "percent_of_heat": 1.7}], "heat_capacity_weighted_anharmonic_linewidth_percent_of_frequency": 2.7, "cubic_forces_at_classical_thermal_displacements_percent_of_harmonic": 18, "four_phonon_percent_of_heat_carrying_phonons_scattering": 10, "tunnelling_percent_of_conductivity": 7}, "structure": {"cell": {"a": 5.219, "c": 4.66}, "sites": [["Mn", "1a", 0, 0, 0], ["Sb", "2d", "1/3", "2/3", 0.5], ["O", "6k", 0.3576, 0, 0.2698]], "relaxed_in": "r²SCAN+U (U = 1.7 eV on Mn)", "starting_structure": "a measured one from the Crystallography Open Database"}, "ground_state": {"method": "r²SCAN+U", "program": "dft", "energy_above_hull_meV_per_atom": 27, "magnetic_order": "antiferromagnetic"}, "notes_on_the_results": {"notes": ["The conductivity would be 11% higher without four-phonon scattering, and 1% higher in the relaxation-time approximation.", "Our own correction for the longest sound waves, which phono3py's mesh samples poorly, gives 10% of the conductivity.", "Tunnelling isn't calculated again for the mean values without four-phonon scattering, with one isotope of each element and in grains, but is held at 0.34 W/(m K).", "By the fitted force constants, the lowest optical mode at Γ is 127 cm⁻¹, moving the atoms mostly along c, with 94% of its kinetic energy on Sb; and the lowest mode of the waves that double the cell, at A, is 69 cm⁻¹, moving the atoms mostly perpendicular to c, with 74% of its kinetic energy on Sb and 26% on O.", "A separate calculation of its harmonic spectrum, by frozen waves, found no imaginary mode at its own wavevectors.", "The remaining notes are on the crystal's structure and ground state.", "The crystal lies 27 meV per atom above another structure of this formula, a measured one (COD 1530956) in space group P321.", "In rougher runs, whose k-points may differ, another magnetic order has nearly the lowest one's energy, and a gap in r²SCAN+U that is about 0.3 eV narrower."]}, "run_times": {"this_property": ["Drawing of randomly displaced supercells: 1 s on 4 vCPUs (Intel Xeon).", "r²SCAN+U single point, 56 runs (spin-polarised): from 13 s (54 atoms, 6 k-points) to 48 s (90 atoms, 2×2×2 k-mesh) on 16 vCPUs (AMD EPYC), summing to 23 min.", "PBEsol+U single point, 2 runs (18 atoms, spin-polarised): 5 s (48 k-points) and 15 s (196 k-points) on 4 vCPUs (AMD EPYC).", "PBEsol+U relaxation (18 atoms, 48 k-points, spin-polarised, 6 steps): 15 s on 4 vCPUs (AMD EPYC).", "PBEsol+U single point with band energies (18 atoms, 196 k-points, bands at 51 k-points, spin-polarised): 9 s on 16 vCPUs (AMD EPYC).", "PBEsol+U single point with band energies (18 atoms, 196 k-points, bands at 3 k-points, spin-polarised): 14 s on 4 vCPUs (AMD EPYC).", "PBEsol+U DFPT permittivity and Born charges with their ground state (18 atoms, 75 k-points, 144-point k-mesh for the field's response in a reduced basis, spin-polarised): 1.8 min on 16 vCPUs (AMD EPYC).", "phono3py and FourPhonon, phonon Boltzmann transport with three-phonon scattering and randomly sampled four-phonon processes, after a fit of force constants to given forces (9 atoms, 1,331 three-phonon q-points): 4.4 min on 16 vCPUs (Intel Xeon).", "Together these used 8.0 vCPU-hours."]}}